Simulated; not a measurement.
{"formula": "LiSr3Be3(BO3)3F4", "space_group": "R3m", "property": "Raman spectrum", "method": {"name": "harmonic modes at Γ, from force constants, Born charges and Raman tensors by perturbation theory in r²SCAN, with Placzek's formula for a powder's areas at 532 nm and 300 K, off resonance", "program": "The DFT code, with our own scripts for the modes, their symmetries and their areas", "known_error": "In our tests on 40 insulators, half of 110 measured Raman lines were met within 1.4%, and nine in ten within 7%; the line of largest area was the one that is measured strongest in 8 of 10 crystals (whose spectra we took from memory), and no efficiency was set against a measured one."}, "notes": ["Strongest means of largest area. Widths aren't calculated, and a narrow line may stand taller.", "Only a few kinds of bond are examined in naming a mode's motion, so it may also stretch others.", "Stability away from Γ wasn't calculated.", "The remaining notes are on the crystal's structure and ground state.", "The gap in r²SCAN is typically 20 to 30% too narrow, by our tests."], "structure": {"cell": {"a": 10.45, "c": 8.321}, "sites": [["Li", "3a", 0, 0, -0.0008], ["Sr", "9b", 0.1329, 0.8671, 0.7229], ["Be", "9b", 0.2427, 0.7573, 0.0248], ["B", "9b", 0.1569, 0.8431, 0.2509], ["O", "9b", 0.2315, 0.7685, 0.2139], ["O", "18c", 0.0066, 0.2449, 0.2705], ["F", "3a", 0, 0, 0.3261], ["F", "9b", 0.2449, 0.7551, 0.562]], "relaxed_in": "r²SCAN", "starting_structure": "a calculated one from the Materials Cloud three-dimensional crystals database, as copied in the data set Massive Atomic Diversity"}, "values": {"lines_allowed_by_symmetry": 36, "strongest_line_cm-1": 991, "strongest_line_percent_of_area": 19, "strongest_line_efficiency_1e-9_per_cm_per_sr": 7.1, "total_efficiency_1e-9_per_cm_per_sr": 38, "lines": [{"frequency_cm-1": 99, "symmetry": "E", "area_percent_of_strongest": 16, "kinetic_energy_and_motion": "Sr 51%, O 20%, F 17%"}, {"frequency_cm-1": 117, "symmetry": "E", "area_percent_of_strongest": 27, "kinetic_energy_and_motion": "Sr 75%"}, {"frequency_cm-1": 118, "symmetry": "A1", "area_percent_of_strongest": 8, "kinetic_energy_and_motion": "Sr 61%, O 15%"}, {"frequency_cm-1": 140, "symmetry": "E", "area_percent_of_strongest": 11, "kinetic_energy_and_motion": "Sr 68%, O 23%"}, {"frequency_cm-1": 155, "symmetry": "E", "area_percent_of_strongest": 33, "kinetic_energy_and_motion": "O 46%, F 30%, Sr 15%"}, {"frequency_cm-1": 158, "symmetry": "A1", "area_percent_of_strongest": 8, "kinetic_energy_and_motion": "Sr 67%, O 20%"}, {"frequency_cm-1": 202, "symmetry": "A1", "area_percent_of_strongest": 27, "kinetic_energy_and_motion": "F 63%, O 24%"}, {"frequency_cm-1": 206, "symmetry": "E", "area_percent_of_strongest": 24, "kinetic_energy_and_motion": "O 73%; shifts BO₃ groups"}, {"frequency_cm-1": 221, "symmetry": "E", "area_percent_of_strongest": 7, "kinetic_energy_and_motion": "F 41%, O 27%, Sr 25%"}, {"frequency_cm-1": 221, "symmetry": "A1", "area_percent_of_strongest": 5, "kinetic_energy_and_motion": "F 58%, Sr 16%"}, {"frequency_cm-1": 247, "symmetry": "E", "area_percent_of_strongest": 38, "kinetic_energy_and_motion": "F 71%, O 22%"}, {"frequency_cm-1": 269, "symmetry": "E", "area_percent_of_strongest": 10, "kinetic_energy_and_motion": "O 77%; turns BO₃ groups"}, {"frequency_cm-1": 305, "symmetry": "E", "area_percent_of_strongest": 15, "kinetic_energy_and_motion": "F 84%"}, {"frequency_cm-1": 322, "symmetry": "E", "area_percent_of_strongest": "<1", "kinetic_energy_and_motion": "O 71%; shifts BO₃ groups"}, {"frequency_cm-1": 331, "symmetry": "A1", "area_percent_of_strongest": "<1", "kinetic_energy_and_motion": "F 75%, Li 23%"}, {"frequency_cm-1": 390, "symmetry": "A1", "area_percent_of_strongest": 17, "kinetic_energy_and_motion": "O 46%, F 30%"}, {"frequency_cm-1": 402, "symmetry": "E", "area_percent_of_strongest": 11, "kinetic_energy_and_motion": "O 65%, F 16%"}, {"frequency_cm-1": 429, "symmetry": "A1", "area_percent_of_strongest": 28, "kinetic_energy_and_motion": "Li 46%, F 37%"}, {"frequency_cm-1": 469, "symmetry": "A1", "area_percent_of_strongest": 25, "kinetic_energy_and_motion": "O 89%; turns BO₃ groups"}, {"frequency_cm-1": 485, "symmetry": "E", "area_percent_of_strongest": 19, "kinetic_energy_and_motion": "F 42%, O 40%"}, {"frequency_cm-1": 499, "symmetry": "E", "area_percent_of_strongest": 4, "kinetic_energy_and_motion": "Li 77%, F 19%"}, {"frequency_cm-1": 560, "symmetry": "A1", "area_percent_of_strongest": 6, "kinetic_energy_and_motion": "O 65%, Be 29%; bends BO₃ groups"}, {"frequency_cm-1": 572, "symmetry": "E", "area_percent_of_strongest": 4, "kinetic_energy_and_motion": "Be 66%, O 20%; stretches Be–F"}, {"frequency_cm-1": 611, "symmetry": "E", "area_percent_of_strongest": 2, "kinetic_energy_and_motion": "O 79%; bends BO₃ groups"}, {"frequency_cm-1": 684, "symmetry": "E", "area_percent_of_strongest": 3, "kinetic_energy_and_motion": "O 64%, Be 28%"}, {"frequency_cm-1": 730, "symmetry": "A1", "area_percent_of_strongest": 16, "kinetic_energy_and_motion": "B 62%, Be 22%, O 16%; bends BO₃ groups"}, {"frequency_cm-1": 758, "symmetry": "E", "area_percent_of_strongest": 14, "kinetic_energy_and_motion": "B 44%, O 31%, Be 24%; bends BO₃ groups"}, {"frequency_cm-1": 780, "symmetry": "E", "area_percent_of_strongest": 6, "kinetic_energy_and_motion": "O 39%, Be 34%, B 27%"}, {"frequency_cm-1": 834, "symmetry": "A1", "area_percent_of_strongest": 28, "kinetic_energy_and_motion": "Be 57%, O 30%"}, {"frequency_cm-1": 853, "symmetry": "A1", "area_percent_of_strongest": 3, "kinetic_energy_and_motion": "Be 65%, O 29%; stretches Be–O"}, {"frequency_cm-1": 862, "symmetry": "E", "area_percent_of_strongest": 5, "kinetic_energy_and_motion": "Be 65%, O 32%; stretches Be–O"}, {"frequency_cm-1": 991, "symmetry": "A1", "area_percent_of_strongest": 100, "kinetic_energy_and_motion": "O 93%; stretches B–O symmetrically"}, {"frequency_cm-1": 1031, "symmetry": "E", "area_percent_of_strongest": 5, "kinetic_energy_and_motion": "O 73%, Be 27%; stretches B–O symmetrically"}, {"frequency_cm-1": 1267, "symmetry": "E", "area_percent_of_strongest": 1, "kinetic_energy_and_motion": "B 75%, O 24%; stretches B–O antisymmetrically"}, {"frequency_cm-1": 1274, "symmetry": "A1", "area_percent_of_strongest": 4, "kinetic_energy_and_motion": "B 72%, O 25%; stretches B–O antisymmetrically"}, {"frequency_cm-1": 1343, "symmetry": "E", "area_percent_of_strongest": 5, "kinetic_energy_and_motion": "B 70%, O 30%; stretches B–O antisymmetrically"}], "optical_modes_by_where_symmetry_allows_them": {"Raman and infrared": "14A1 + 22E", "neither Raman nor infrared": "8A2"}, "mean_electronic_permittivity": 2.5}, "ground_state": {"method": "r²SCAN", "program": "dft", "energy_above_hull_meV_per_atom": 50, "magnetic_order": "none"}, "notes_on_the_results": {"notes": ["In the vibration at 991 cm⁻¹, with the largest move of an atom taken as 0.1 Å, the first-order changes of length include +0.09 to +0.11 Å for B–O (1.37 to 1.39 Å long), −0.10 to −0.04 Å for Be–O (1.59 Å long), +0.05 Å for Be–F (1.66 Å long) and −0.04 to +0.03 Å for Sr–O (2.62 to 2.93 Å long, and changing most at 2.66).", "For the three strongest lines, the sites with at least 15% of the kinetic energy are: O2 (60%) and O1 (33%) in the A1 line at 991 cm⁻¹; F2 (71%) and O2 (17%) in the E line at 247 cm⁻¹; O2 (34%), F2 (29%) and Sr (15%) in the E line at 155 cm⁻¹. An element's sites are numbered in the structure's order.", "Polar modes are given at their transverse frequencies, with only the Raman area that is scattered within about 15 cm⁻¹ of those. Their longitudinal and oblique waves scatter at other frequencies, up to 1386 cm⁻¹, and are left out of the lines, the total and the shares."]}, "run_times": {"this_property": ["r²SCAN DFPT Γ-point phonons, permittivity and Born charges with their ground state (23 atoms, 54 k-points, further k-points of its own for the field's response): 47 s on 16 vCPUs (AMD EPYC).", "r²SCAN DFPT Raman tensors and χ⁽²⁾ with their ground state (23 atoms, 3×3×3 k-mesh, further k-points of its own for the field's response): 36 s on 16 vCPUs (AMD EPYC).", "Together these used 22 vCPU-minutes."]}}